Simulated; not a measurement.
{"title": "First ligand exchange, on Si(100)-(2×1), with one NH₂ and one H on each dimer, and every NH₂ on the same side of the row: ZrCp(NMe₂)₃ binds at N–H and loses NMe₂ as HNMe₂", "sort": "first ligand exchange", "process": "Steps of this sort occur in a precursor's half-cycle of atomic layer deposition. These molecules and this surface are one of many combinations that were calculated for comparison, and need not be a working process.", "equation": "N–H* + ZrCp(NMe₂)₃ → N–Zr(C₅H₅)(NMe₂)₂* + HNMe₂", "notation": "A star marks what is bound to the surface. Cp is cyclopentadienyl and NMe₂ is dimethylamido.", "surface": "Si(100)-(2×1), with one NH₂ and one H on each dimer, and every NH₂ on the same side of the row", "molecules": ["ZrCp(NMe₂)₃, (cyclopentadienyl)tris(dimethylamido)zirconium", "HNMe₂, dimethylamine"], "series": [{"series": "on several surfaces: ZrCp(NMe₂)₃ binds at X–H and loses NMe₂ as HNMe₂", "what_changes": "the surface", "here": "Si(100)-(2×1), with one NH₂ and one H on each dimer, and every NH₂ on the same side of the row"}, {"series": "on Si(100)-(2×1), with one NH₂ and one H on each dimer, and every NH₂ on the same side of the row: a precursor of Zr binds at N–H and loses NMe₂ as HNMe₂", "what_changes": "the rest of the precursor", "here": "ZrCp(NMe₂)₃"}], "method": {"slab": "The slab was cut from the bulk crystal, with 7 atomic layers and an H-capped back. The lowest 2 layers and their H are held. The top's arrangement is the lowest in DFT of several that annealing with the learned potential PET-MAD-S proposed. The cell has r²SCAN+rVV10's own lattice constants. For this record DFT relaxed all but the 32 held atoms of the slab's 88 (Si₅₆N₄H₂₈), in a periodic cell of 10.87 by 10.87 Å at 90° (1.18 nm²) that is 30 Å high. Any DFT that went into making the slab beforehand, as for its lattice constants, was done in our DFT code, another plane-wave PAW code.", "dft": "Plane-wave PAW DFT in VASP 6.6.1, with a cutoff of 500 eV, a 2×2 mesh of k-points shifted from Γ by 0.5 and 0.5 of a step, Gaussian smearing of 0.01 eV and a dipole correction. Each gas is one molecule in a box, at the same cutoff. The PAW datasets are VASP's C_GW_new, H_GW, N_GW_new, Si and Zr_sv_GW, whose projectors are applied in real space on slabs. Structures were converged on r²SCAN+rVV10's own forces, to 0.03 eV/Å unless a doubt says otherwise, by our optimiser, in which a learned potential only chooses the next point. Each energy is then a single point from a fresh start, with its total moment held at a whole number. Where a closed shell on a slab had orbitals that polarise easily, or a narrow gap, a start with opposed moments was tried too, and a triplet if that won, if the gap was narrow or, in r²SCAN+rVV10, if one atom had filled and empty levels close together. A molecule with a small gap was tried at other total moments. Other methods began from r²SCAN+rVV10's moments, and on a slab kept an open shell's total. The lowest state is given, and that search can miss a lower one. The values in HSE06-D3(BJ), rev-vdW-DF2 and RPBE are such single points on r²SCAN+rVV10's structures, and not those methods' own minima or saddles. RPBE has no dispersion term, so can put a state that dispersion binds, as it does a large adsorbed molecule, far too high. Short launches in RPBE start each run, seed its spins, and print the charges of r²SCAN+rVV10's orbitals, which they then hold still. Their energies and forces, of which VASP can warn, aren't used.", "search": "Paths were searched with the potential PET-MAD (PET-MAD-S 1.6, learned from r²SCAN without spin), with D3(BJ) added. From 4 choices of reacting atoms it relaxed 224 poses with the bonds half made, tried to climb from 32 of them to saddles, and drove the bonds from 20 other starts, and found 47 paths, repeats included. The choices were of these sorts: at an NH₂ bonded to one Si, with that group's own hydrogen; at an NH₂ bonded to one Si, with that group's own hydrogen, from a start that also touches an NH₂ bonded to one Si. A second learned potential made 180 further searches for saddles and relaxed 200 poses of the adsorbed gas. The path that is given began as the second potential's proposal. 9 of the lowest paths were then tried in DFT. The record gives one that runs downhill from the gas if there is one, and otherwise the lowest, preferring those without side reactions. Each saddle has a negative curvature in DFT, and was followed down on both sides. A lower path, or another reaction altogether, may exist. Any barrier between the gas and the path's start wasn't searched for in DFT.", "clusters": "A value “on a cluster” is the slab's in HSE06-D3(BJ), plus the named method's less HSE06-D3(BJ)'s on C11H33N5Si3Zr, which is cut from each structure around the reacting atoms, with H on its 6 cut bonds. A gas is its own cluster. Those runs are PySCF's, all-electron and scalar-relativistic (X2C), with density fitting and no counterpoise correction. The functionals are in x2c-TZVPPall with added diffuse functions, and the VV10 and rVV10 terms are evaluated on densities that were converged without them. Whatever the cluster leaves out, such as most of a molecule's binding by dispersion, stays the hybrid's. As a test of the cut, the change from r²SCAN+rVV10 to HSE06-D3(BJ) in the barrier differs by 0.03 eV between cluster and slab, or 7% of that value. In six other cases, ωB97M-V's values on a cluster lay a mean 0.07 eV (6%) from its values on the whole slab in our DFT code, mostly binding more, and 0.19 eV (25%) for one adsorption.", "zero_point_terms": "They are harmonic, from the vibrations of 18 atoms at and around the reacting bonds, with all the others held. Each is for r²SCAN+rVV10's own states, and needn't suit a method whose value is between others. None is given for a value whose free molecule isn't wholly among those atoms. DFT's are from central differences of 0.03 Å, which soften the turning of an X–H, so that a free H₂'s or HF's reads up to about 200i cm⁻¹. "}, "known_errors": ["This sort of step missed our check against measurements. Against 4 measured apparent activation energies, of silanes with silica's OH and of water with Al–CH₃, with zero-point terms added, r²SCAN+rVV10 was off by 0.27 eV on average (31% of their mean size), and too low in 2. On the same structures the error was 0.26 eV (30%) in HSE06-D3(BJ), 0.28 eV (33%) in rev-vdW-DF2, 0.48 eV (56%) in RPBE. Of 5 differences over 0.3 eV between those cases, r²SCAN+rVV10 had the right sign in 3, and was off by 0.45 eV (55%) on average. One reference was measured in supercritical CO₂, and one is our slope through two measured rates. No barrier of a metal precursor, or on a nitride, was checked. As a rough test of energies, one molecule's ligand exchanges in r²SCAN+rVV10 released this share of a whole cycle's measured heat, which includes the film's condensation: 72% for Al₂O₃. These checks, and any counts of repeated searches, are from calculations in our DFT code, another code. On our DFT code's structures for 81 cases, VASP's barriers and energies differed from that code's by a mean 0.016 eV in r²SCAN+rVV10 (1.4% of their mean size), by 0.009 eV or less in HSE06-D3(BJ) and RPBE (under 1%), and by 0.031 eV in rev-vdW-DF2 (3%). In the 38 quickest of 64 cases that were repeated whole, r²SCAN+rVV10's values differed by a median 0.013 eV (1%). But three of those searches ended with another path or site, and had values up to fourfold, or 1.5 eV, apart.", "In 97 random steps of this kind, searched with one potential, a second search with twice the tries found a path more than 0.1 eV lower, or one with no barrier, in 16, where barriers averaged 0.9 eV. Three slower ones hadn't ended, and neither search can find a mechanism that wasn't among its routes.", "In our DFT code, a finer k-mesh moved barriers and reaction energies by under 0.01 eV on average (under 1%), and by 0.17 eV at most.", "Energies are electronic ones, extrapolated to no smearing, with no zero-point, thermal or entropy terms and no spin–orbit coupling. They hold for this slab and coverage, and the slab's size wasn't varied for this case."], "reacting_bonds": {"site_and_mechanism": "at an NH₂ bonded to one Si, with that group's own hydrogen, from a start that also touches an NH₂ bonded to one Si (as the search began, since a pair that it drew together doesn't meet on the path)", "bonds_to_form": ["H84–N110", "Zr89–N83"], "bonds_to_break": ["N83–H84"], "pairs_that_the_search_drew_together": ["Zr89–N86"], "bonds_free_to_break_or_stay": ["Zr89–N110"]}, "outcome": "One saddle was found on the path.", "values": [{"quantity": "barrier", "definition": "The energy of the saddle less that of the adsorbed complex. The path itself starts 0.16 eV above the latter, and no barrier between those two was calculated.", "eV": {"r²SCAN+rVV10": 0.4, "HSE06-D3(BJ)": 0.48, "rev-vdW-DF2": 0.44, "RPBE": 1.28, "ωB97M-V on a cluster": 0.49}, "agreement": "The slab's 3 methods with dispersion span 0.08 eV, or 20% of r²SCAN+rVV10's value.", "zero_point_term_to_add_eV": {"r²SCAN+rVV10": -0.07}}, {"quantity": "saddle's energy from the gas", "definition": "The energy of the saddle less that of the reactants apart. It's negative where the saddle lies below the gas's level.", "eV": {"r²SCAN+rVV10": -0.36, "HSE06-D3(BJ)": -0.33, "rev-vdW-DF2": -0.26, "RPBE": 1.73, "ωB97M-V on a cluster": -0.31}, "agreement": "The slab's 3 methods with dispersion agree on the sign, and span 0.10 eV, or 28% of r²SCAN+rVV10's value. RPBE, without dispersion, has the opposite sign to r²SCAN+rVV10."}, {"quantity": "reverse barrier", "definition": "The energy of the saddle less that of the path's end.", "eV": {"r²SCAN+rVV10": 0.57, "HSE06-D3(BJ)": 0.59, "rev-vdW-DF2": 0.53, "RPBE": 0.53, "ωB97M-V on a cluster": 0.73}, "agreement": "The slab's 3 methods with dispersion span 0.06 eV, or 11% of r²SCAN+rVV10's value.", "zero_point_term_to_add_eV": {"r²SCAN+rVV10": -0.17}}, {"quantity": "largest rise", "definition": "Each method's own largest rise from one state to a later one, between the reactants and the products, among the states that it calculated. In r²SCAN+rVV10 it's from the adsorbed complex to the saddle.", "eV": {"r²SCAN+rVV10": 0.4, "HSE06-D3(BJ)": 0.48, "rev-vdW-DF2": 0.44, "RPBE": 1.73, "ωB97M-V on a cluster": 0.49}, "agreement": "The slab's 3 methods with dispersion span 0.08 eV, or 20% of r²SCAN+rVV10's value.", "zero_point_term_to_add_eV": {"r²SCAN+rVV10": -0.07}}, {"quantity": "adsorption energy", "definition": "The energy of the adsorbed complex less that of the reactants apart. It's negative where the gas binds, before it reacts. Only places near the reacting sites were searched.", "eV": {"r²SCAN+rVV10": -0.76, "HSE06-D3(BJ)": -0.82, "rev-vdW-DF2": -0.7, "RPBE": 0.45, "ωB97M-V on a cluster": -0.8}, "agreement": "The slab's 3 methods with dispersion agree on the sign, and span 0.12 eV, or 16% of r²SCAN+rVV10's value. RPBE, without dispersion, has the opposite sign to r²SCAN+rVV10."}, {"quantity": "reaction energy", "definition": "The energy of the products apart less that of the reactants apart. It's negative where the step releases energy. The surface after was relaxed from this path's end, and may not be in its lowest form.", "eV": {"r²SCAN+rVV10": -0.65, "HSE06-D3(BJ)": -0.79, "rev-vdW-DF2": -0.6, "RPBE": 0.21, "ωB97M-V on a cluster": -0.78}, "agreement": "The slab's 3 methods with dispersion agree on the sign, and span 0.19 eV, or 29% of r²SCAN+rVV10's value. RPBE, without dispersion, has the opposite sign to r²SCAN+rVV10."}, {"quantity": "reaction energy before anything leaves", "definition": "The energy of the path's end less that of the reactants apart.", "eV": {"r²SCAN+rVV10": -0.93, "HSE06-D3(BJ)": -0.93, "rev-vdW-DF2": -0.79, "RPBE": 1.21, "ωB97M-V on a cluster": -1.04}, "agreement": "The slab's 3 methods with dispersion agree on the sign, and span 0.14 eV, or 15% of r²SCAN+rVV10's value. RPBE, without dispersion, has the opposite sign to r²SCAN+rVV10."}, {"quantity": "desorption energy of what leaves", "definition": "The energy of the products apart less that of the path's end. It includes the surface's relaxation afterwards, and no barrier to it was searched for.", "eV": {"r²SCAN+rVV10": 0.28, "HSE06-D3(BJ)": 0.14, "rev-vdW-DF2": 0.19, "RPBE": -1.0, "ωB97M-V on a cluster": 0.27}, "agreement": "The slab's 3 methods with dispersion agree on the sign, and span 0.14 eV, or 50% of r²SCAN+rVV10's value. RPBE, without dispersion, has the opposite sign to r²SCAN+rVV10.", "zero_point_term_to_add_eV": {"r²SCAN+rVV10": -0.1}}], "rate_constants": {"about": "log₁₀ of rates in s⁻¹ over one saddle at one site, by harmonic transition-state theory. Each takes its method's energies, and r²SCAN+rVV10's quantum vibrations of the atoms that the zero-point terms cover, with those under 50 cm⁻¹ raised to that. The spread is that of the methods with dispersion. It isn't the whole error, since tunnelling, other paths, anharmonic motion and the other atoms' entropy are left out. None is given where a barrier is too low for the theory, or from a molecule that the method binds by under 3kT. They haven't been checked against measurements, and aren't rates of growth or etching.", "tables": [{"of": "From the adsorbed complex over the saddle. The molecule can desorb instead, so this doesn't rank gases by how readily they react.", "rates": [{"celsius": 100, "log10_per_second": {"r²SCAN+rVV10": 7.3, "HSE06-D3(BJ)": 6.1, "rev-vdW-DF2": 6.7, "RPBE": null, "ωB97M-V on a cluster": 6.0}, "spread_in_decades": 1.3}, {"celsius": 200, "log10_per_second": {"r²SCAN+rVV10": 8.1, "HSE06-D3(BJ)": 7.2, "rev-vdW-DF2": 7.7, "RPBE": null, "ωB97M-V on a cluster": 7.2}, "spread_in_decades": 0.9}, {"celsius": 300, "log10_per_second": {"r²SCAN+rVV10": 8.7, "HSE06-D3(BJ)": 8.0, "rev-vdW-DF2": 8.3, "RPBE": null, "ωB97M-V on a cluster": 7.9}, "spread_in_decades": 0.8}, {"celsius": 400, "log10_per_second": {"r²SCAN+rVV10": 9.1, "HSE06-D3(BJ)": 8.5, "rev-vdW-DF2": 8.7, "RPBE": null, "ωB97M-V on a cluster": 8.4}, "spread_in_decades": 0.7}]}, {"of": "Backwards from the path's end over the saddle. The molecule can desorb instead, so this doesn't rank gases by how readily they react.", "rates": [{"celsius": 100, "log10_per_second": {"r²SCAN+rVV10": 7.4, "HSE06-D3(BJ)": null, "rev-vdW-DF2": null, "RPBE": null, "ωB97M-V on a cluster": 5.3}}, {"celsius": 200, "log10_per_second": {"r²SCAN+rVV10": 8.7, "HSE06-D3(BJ)": null, "rev-vdW-DF2": null, "RPBE": null, "ωB97M-V on a cluster": 6.9}}, {"celsius": 300, "log10_per_second": {"r²SCAN+rVV10": 9.5, "HSE06-D3(BJ)": null, "rev-vdW-DF2": null, "RPBE": null, "ωB97M-V on a cluster": 8.0}}, {"celsius": 400, "log10_per_second": {"r²SCAN+rVV10": 10.0, "HSE06-D3(BJ)": null, "rev-vdW-DF2": null, "RPBE": null, "ωB97M-V on a cluster": null}}]}]}, "notes": ["A separate search over sites and conformers found no product of this equation alone that lies more than 0.05 eV below this path's.", "HSE06-D3(BJ)'s exact exchange is on VASP's coarser grid (PRECFOCK = Fast). "], "states": {"about": "All of these are r²SCAN+rVV10's, unless a key names another method. An atom's number is its place in the cell, and a bonded neighbour is any atom within about 1.3 times the sum of the covalent radii, which at a saddle can be a mere contact. Energies count from the surface before the step, with any arriving gas far away. An imaginary wavenumber is from DFT's curvature along a direction that the optimiser's model gave, so its size is roughly a lower limit. Stiff vibrations are the harmonic ones above 1300 cm⁻¹, of the atoms around the reacting bonds alone. A slab's gap and edges are those of the whole thin slab at its k-points, surface states and underside included, so they aren't the material's own. Those points omit Γ, so they can overstate even the slab's gap, and serve only to compare states. Where a molecule has no bound empty level, its LUMO is a state of its box. The dipole is the whole cell's, and is positive where its positive end is on top. Bader's charges are left out where their basins were doubtful, and on a slab with covalent bonds between like atoms, where their signs can mislead. Hirshfeld's are on another scale, and are usually several times smaller. ", "in_order": [{"state": "the surface before the step", "is": "a minimum", "lengths_Å": {"N83–H84": 1.01}, "stiff_vibrations_per_cm": [1566, 1567, 3479, 3481, 3567, 3567], "bonded_neighbours_Å": {"N83": "H85 1.01, H84 1.01, Si55 1.74", "H84": "N83 1.01", "N86": "H88 1.01, H87 1.01, Si56 1.74"}, "hirshfeld_charges_e": {"N83": -0.3, "H84": 0.11, "N86": -0.3}, "gap_eV": {"r²SCAN+rVV10": 1.52, "HSE06-D3(BJ)": 1.96}, "band_edges_from_the_vacuum_eV": {"r²SCAN+rVV10": {"highest_filled": -4.53, "lowest_empty": -3.01}, "HSE06-D3(BJ)": {"highest_filled": -4.82, "lowest_empty": -2.85}}, "dipole_e_Å": 0.43}, {"state": "the arriving gas", "is": "a molecule of ZrC₁₁H₂₃N₃", "lengths_Å": {"Zr89–N110": 2.07}, "bonded_neighbours_Å": {"Zr89": "N101 2.06, N119 2.06, N110 2.07, C93 2.54, C94 2.56, C92 2.57, C91 2.59, C90 2.59", "N110": "C109 1.44, C111 1.45, Zr89 2.07"}, "hirshfeld_charges_e": {"N110": -0.27}, "homo_lumo_gap_eV": {"r²SCAN+rVV10": 3.53, "HSE06-D3(BJ)": 4.4}}, {"state": "the adsorbed complex", "is": "a minimum off the path, the lowest that was found with the gas whole, which may lie at another site", "energy_eV": -0.76, "lengths_Å": {"Zr89–N110": 2.07, "H95–H80": 2.21, "H95–Si52": 3.05}, "bonded_neighbours_Å": {"Si52": "H80 1.50, Si43 2.35, Si44 2.36, Si49 2.43", "H80": "Si52 1.50", "Zr89": "N101 2.06, N110 2.07, N119 2.07, C91 2.55, C92 2.57, C90 2.58, C94 2.59, C93 2.59", "H95": "C90 1.08", "N110": "C111 1.45, C109 1.46, Zr89 2.07"}, "hirshfeld_charges_e": {"Si52": 0.06, "H80": -0.07, "H95": 0.04, "N110": -0.26}, "gap_eV": {"r²SCAN+rVV10": 1.53, "HSE06-D3(BJ)": 1.98}, "dipole_e_Å": 0.56}, {"state": "the path's start", "is": "a minimum", "energy_eV": -0.59, "lengths_Å": {"H84–N110": 1.95, "Zr89–N83": 2.74, "N83–H84": 1.04, "Zr89–N86": 4.39, "Zr89–N110": 2.17}}, {"state": "the saddle", "is": "a saddle", "energy_eV": -0.36, "lengths_Å": {"H84–N110": 1.35, "Zr89–N83": 2.43, "N83–H84": 1.25, "Zr89–N86": 4.26, "Zr89–N110": 2.32}, "angles_deg": {"N83–H84–N110": 146, "Zr89–N110–H84": 75, "H84–N83–Zr89": 72, "N110–Zr89–N83": 63}, "imaginary_wavenumber_per_cm": 1085, "bonded_neighbours_Å": {"N83": "H85 1.02, H84 1.25, Si55 1.76, Zr89 2.43", "H84": "N83 1.25, N110 1.35", "N86": "H88 1.01, H87 1.02, Si56 1.74", "Zr89": "N101 2.09, N119 2.10, N110 2.32, N83 2.43, C92 2.51, C91 2.53, C93 2.54, C90 2.57, C94 2.58", "N110": "H84 1.35, C111 1.45, C109 1.46, Zr89 2.32"}, "hirshfeld_charges_e": {"N83": -0.33, "H84": 0.05, "N86": -0.3, "N110": -0.19}, "gap_eV": {"r²SCAN+rVV10": 1.54, "HSE06-D3(BJ)": 1.99}, "dipole_e_Å": 0.64}, {"state": "the path's end", "is": "a minimum", "energy_eV": -0.93, "lengths_Å": {"H84–N110": 1.02, "Zr89–N83": 2.18, "N83–H84": 2.29, "Zr89–N86": 4.21, "Zr89–N110": 2.52}, "bonded_neighbours_Å": {"N83": "H85 1.03, Si55 1.74, Zr89 2.18", "H84": "N110 1.02", "N86": "H88 1.01, H87 1.02, Si56 1.74", "Zr89": "N119 2.11, N101 2.11, N83 2.18, N110 2.52, C92 2.52, C93 2.54, C91 2.56, C94 2.59, C90 2.59", "N110": "H84 1.02, C111 1.47, C109 1.47, Zr89 2.52"}, "hirshfeld_charges_e": {"N83": -0.41, "H84": 0.09, "N86": -0.3, "N110": -0.13}, "gap_eV": {"r²SCAN+rVV10": 1.52, "HSE06-D3(BJ)": 1.96}, "dipole_e_Å": 0.82}, {"state": "the surface after the step", "is": "a minimum", "lengths_Å": {"Zr89–N83": 2.12, "Zr89–N86": 4.11}, "stiff_vibrations_per_cm": [1570, 3418, 3419, 3534], "bonded_neighbours_Å": {"N83": "H85 1.02, Si55 1.73, Zr89 2.12", "N86": "H88 1.01, H87 1.02, Si56 1.75", "Zr89": "N119 2.05, N101 2.06, N83 2.12, C94 2.51, C90 2.52, C91 2.55, C93 2.56, C92 2.59, C118 2.84"}, "hirshfeld_charges_e": {"N83": -0.42, "N86": -0.3}, "gap_eV": {"r²SCAN+rVV10": 1.52, "HSE06-D3(BJ)": 1.97}, "band_edges_from_the_vacuum_eV": {"r²SCAN+rVV10": {"highest_filled": -4.11, "lowest_empty": -2.59}, "HSE06-D3(BJ)": {"highest_filled": -4.41, "lowest_empty": -2.44}}, "dipole_e_Å": 0.73}, {"state": "the leaving gas", "is": "a molecule of C₂H₇N", "lengths_Å": {"H84–N110": 1.01}, "bonded_neighbours_Å": {"H84": "N110 1.01", "N110": "H84 1.01, C109 1.45, C111 1.45"}, "hirshfeld_charges_e": {"H84": 0.1, "N110": -0.17}, "homo_lumo_gap_eV": {"r²SCAN+rVV10": 5.13, "HSE06-D3(BJ)": 5.61}}]}, "structures": {"about": "Positions in Å of the reacting groups and the atoms that hold them, with the vacuum along +z. The slab is periodic in its plane, so two bonded atoms may be printed a cell apart. The minima and saddles are r²SCAN+rVV10's.", "the path's start": "Si55 8.67 -0.51 14.97; Si56 11.40 2.24 14.98; N83 8.17 -0.05 16.61; H84 7.67 -0.82 17.10; H85 7.49 0.70 16.52; N86 11.08 2.82 16.60; H87 10.46 2.27 17.19; H88 10.79 3.79 16.64; Zr89 8.75 0.23 19.28; C90 10.31 -1.57 20.22; C91 10.90 -0.31 20.49; C92 11.29 0.26 19.25; C93 10.92 -0.64 18.22; C94 10.31 -1.77 18.83; H95 9.91 -2.25 20.96; H96 11.04 0.14 21.46; H97 11.77 1.22 19.10; H98 11.06 -0.48 17.17; H99 9.90 -2.62 18.30; C100 7.19 1.76 21.47; N101 8.11 0.66 21.22; C102 8.37 0.00 22.48; H103 6.25 1.40 21.92; H104 7.62 2.49 22.18; H105 6.94 2.29 20.55; H106 7.44 -0.36 22.95; H107 8.84 0.69 23.21; H108 9.04 -0.86 22.37; C109 6.01 -0.38 19.05; N110 7.18 -1.23 18.94; C111 7.01 -2.43 19.74; H112 6.22 0.65 18.69; H113 5.16 -0.73 18.44; H114 5.65 -0.27 20.09; H115 6.91 -2.21 20.81; H116 6.10 -2.98 19.44; H117 7.86 -3.10 19.60; C118 7.81 2.95 17.77; N119 8.66 2.25 18.70; C120 9.41 3.19 19.51; H121 8.35 3.36 16.90; H122 7.30 3.80 18.25; H123 7.01 2.31 17.38; H124 10.09 3.82 18.90; H125 8.75 3.88 20.06; H126 10.03 2.67 20.25", "the saddle": "Si55 8.65 -0.54 15.07; Si56 11.44 2.25 14.97; N83 8.09 -0.20 16.71; H84 7.63 -1.10 17.46; H85 7.27 0.41 16.60; N86 11.25 2.85 16.59; H87 10.57 2.38 17.19; H88 11.05 3.85 16.63; Zr89 8.82 0.29 18.98; C90 10.41 -1.34 20.18; C91 10.89 -0.03 20.40; C92 11.32 0.50 19.16; C93 11.10 -0.49 18.17; C94 10.55 -1.62 18.80; H95 10.01 -2.01 20.92; H96 10.91 0.49 21.35; H97 11.74 1.48 18.98; H98 11.32 -0.39 17.12; H99 10.27 -2.54 18.31; C100 6.89 1.77 20.87; N101 7.95 0.78 20.81; C102 8.11 0.20 22.13; H103 5.94 1.33 21.21; H104 7.13 2.57 21.58; H105 6.71 2.23 19.89; H106 7.18 -0.29 22.47; H107 8.34 0.97 22.88; H108 8.90 -0.55 22.16; C109 6.00 -0.85 19.07; N110 7.29 -1.43 18.73; C111 7.43 -2.75 19.33; H112 5.88 0.14 18.61; H113 5.16 -1.47 18.72; H114 5.89 -0.73 20.16; H115 7.50 -2.69 20.43; H116 6.57 -3.39 19.09; H117 8.33 -3.25 18.97; C118 8.06 2.96 17.23; N119 8.70 2.29 18.33; C120 9.21 3.28 19.26; H121 8.74 3.69 16.75; H122 7.18 3.53 17.56; H123 7.74 2.27 16.45; H124 9.98 3.93 18.79; H125 8.41 3.95 19.62; H126 9.66 2.81 20.14", "the path's end": "Si55 8.65 -0.53 15.12; Si56 11.45 2.25 14.96; N83 8.15 -0.21 16.76; H84 7.50 -2.03 18.00; H85 7.17 0.09 16.70; N86 11.28 2.89 16.57; H87 10.57 2.45 17.17; H88 11.12 3.90 16.59; Zr89 8.83 0.26 18.78; C90 10.45 -1.19 20.19; C91 10.86 0.16 20.33; C92 11.31 0.61 19.07; C93 11.19 -0.46 18.15; C94 10.66 -1.57 18.85; H95 10.06 -1.82 20.97; H96 10.81 0.74 21.24; H97 11.70 1.59 18.84; H98 11.44 -0.43 17.10; H99 10.45 -2.54 18.41; C100 6.65 1.71 20.45; N101 7.77 0.79 20.52; C102 7.88 0.30 21.88; H103 5.70 1.23 20.73; H104 6.79 2.56 21.13; H105 6.53 2.11 19.43; H106 6.96 -0.23 22.21; H107 8.01 1.13 22.60; H108 8.72 -0.39 22.00; C109 6.01 -1.34 19.22; N110 7.39 -1.79 18.99; C111 7.69 -2.96 19.83; H112 5.76 -0.52 18.55; H113 5.29 -2.15 19.08; H114 5.94 -0.98 20.25; H115 7.70 -2.65 20.88; H116 6.94 -3.75 19.71; H117 8.67 -3.36 19.57; C118 8.10 2.93 17.09; N119 8.75 2.29 18.22; C120 9.15 3.32 19.17; H121 8.76 3.66 16.60; H122 7.20 3.49 17.41; H123 7.80 2.19 16.34; H124 9.88 4.02 18.73; H125 8.28 3.92 19.49; H126 9.59 2.88 20.07"}, "run_times": ["search for the step's paths with the learned potential PET-MAD and D3(BJ) (126 atoms): 5,678 s on 16 vCPUs (AMD EPYC).", "first guesses at the step's saddles with the learned potential PET-MAD and D3(BJ) (126 atoms): 693 s on 16 vCPUs (AMD EPYC).", "searches for saddles and their ends with a learned potential, and not DFT, 3 runs (126 atoms): 32 to 332 s each on one shared H100.", "relaxations with a learned potential, and not DFT, 2 runs (116 to 126 atoms): 23 to 38 s each on one shared H100.", "checks of the proposed structures with the learned potential PET-MAD and D3(BJ), 2 runs (126 atoms): 107 to 330 s each on 8 vCPUs (AMD EPYC, Intel Xeon).", "search for the lowest product with the learned potential PET-MAD and D3(BJ) (126 atoms): 600 s on 16 vCPUs (Intel Xeon).", "single points of a molecule or a capped cluster in HSE06-D3(BJ), ωB97M-V, r²SCAN+rVV10, in a triple-zeta basis, in PySCF, 2 runs (10 to 15 atoms): 25 to 62 s each on 8 vCPUs (AMD EPYC, Intel Xeon).", "single points of a molecule or a capped cluster in HSE06-D3(BJ), ωB97M-V, r²SCAN+rVV10, in a triple-zeta basis, in PySCF, 2 runs (38 to 43 atoms): 483 to 684 s each on 16 vCPUs (AMD EPYC).", "single points of a molecule or a capped cluster in HSE06-D3(BJ), ωB97M-V, r²SCAN+rVV10, in a triple-zeta basis, in PySCF, 3 runs (53 atoms): 648 to 760 s each on 32 vCPUs (AMD EPYC, Intel Xeon)."]}